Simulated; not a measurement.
{"subject": "Diffusion of one Mn adatom on Si(111), with one H on each top Si atom", "series": ["Adatoms on Si(111), with one H on each top Si atom, in which the adatom changes"], "substrate": "The cell has H₁₈Si₅₄ and one adatom, in 11.53 × 11.53 Å at 120°, and is 25.5 Å high. The slab was cut from the bulk crystal, with 3 bilayers and an H-capped back. The lowest bilayer and its H are held. Its lattice constants are r²SCAN+rVV10's. The clean slab was relaxed in each semilocal method, also from one random shake, which found nothing lower by over 0.02 eV.", "method": {"r²SCAN+rVV10": "Plane-wave PAW in the DFT code, with a cutoff of 510 eV (the middle of a smooth one), 2 × 2 k-points centred on Γ, Gaussian smearing of 0.01 eV extrapolated to zero, and a dipole correction. Spin is collinear, with a free moment. Each site and saddle is converged to 0.03 eV/Å on DFT's own forces, and each saddle's DFT curvature along its path is negative or nearly zero, unless a doubt says otherwise. Forces had an SCF tolerance of 1e-6 eV an atom, which is looser than the default. Each energy had the default, and the program's search for lower electronic states.", "rev-vdW-DF2": "Converged in the same way in the same cell, with a cutoff of 510 eV. Its points began at r²SCAN+rVV10's, and it had no search of its own for other sites or paths.", "PBEsol": "Converged in the same way in the same cell, with a cutoff of 510 eV. Its points began at r²SCAN+rVV10's, and it had no search of its own for other sites or paths.", "HSE06+D3(BJ)": "Single points on r²SCAN+rVV10's structures, at 510 eV, with the search for lower electronic states. D3 has its published weights, under which its coefficients can jump along a path, so the barriers are HSE06's without it. Only each route's highest saddle was repeated.", "search": "The learned potential PET-OMat-S v1.0.0, corrected to this case's 53 r²SCAN+rVV10 points, proposed the structures. From 8 unlike places it found 3 sites and traced 3 paths between sites. Exchange with the surface's atoms isn't covered. Every energy here is DFT's, but which sites a saddle joins, and the stability of each point in other directions, rest on that corrected potential. Routes that stop at a minimum beneath the surface weren't sought.", "left_out": "The energies have no zero-point or thermal part, and no spin–orbit coupling. The cell is neutral, and the surface has no defects but those named."}, "known_errors": ["Against 87 measured barriers on flat faces, mostly of metals, r²SCAN+rVV10's median error is 26% (0.08 eV), more often too high than too low, which misses our mark of 20%. Between cases that share an adatom or a substrate and differ by over 0.1 eV, it has the right order in 169 of 186 pairs, with a mean error of 47% of the mean difference. The measurements have errors too, and those of different laboratories sometimes differ severalfold. Only 9 of them aren't on metals (Ge(001), Si(001), TiO2(110), graphene), and there the median error is 31% (0.09 eV), or 26% in PBEsol.", "Against 26 measured adsorption energies of metal atoms, nearly all on metals, r²SCAN+rVV10's median error is 26% (0.53 eV; always guessing the measured median gives 15%), and it binds too strongly in 21. That misses our mark of 10%.", "A harder search from other starts, begun on another potential, was made for 19 random cases of this sort (4 slower ones, on the less symmetric faces above all, had not ended, and may do worse). It changed 1 of 18 barriers by over 0.03 eV (+0.12 eV), and 3 more had a value in only one of the searches. Rearranged structures are only met by chance, and it met one over 0.1 eV below the usual search's lowest in 4 of those cases. In one its lowest site was 0.1 eV (3%) lower.", "Thicker or wider slabs of this sort weren't tried with an adatom."], "meanings": "An adsorption energy is from the clean slab and the free atom, and is negative where the atom binds. A barrier for hopping is the highest saddle on the lowest route that was found from the adatom's lowest site to a copy of it, less that site's energy. A structure counts as rearranged, and not as a site, if an atom of the slab has left its place, or if the adatom lies over 2 Å below where it would touch the slab from above (by covalent radii). Hydrogen isn't counted in that height, and at a site the hydrogens may have turned, and one may have left its atom, by up to 4.2 Å.", "doubts": ["Some of these results are doubtful; see the notes after them."], "energies_eV": {"barrier for hopping, in the easiest direction": {"r²SCAN+rVV10": 0.252, "rev-vdW-DF2": 0.265, "PBEsol": 0.349, "HSE06": 0.046}, "adsorption energy at the search's lowest site": {"r²SCAN+rVV10": -0.774, "rev-vdW-DF2": -1.093, "PBEsol": -1.934}, "adsorption energy in a structure with a surface bond to H opened": {"r²SCAN+rVV10": -1.333, "rev-vdW-DF2": -1.166, "PBEsol": -1.664}, "adsorption energy in the rearranged structure": {"r²SCAN+rVV10": -1.637}}, "agreement_between_methods": ["The barrier for hopping spans 0.303 eV among these 4 methods, or 133% of their mean size.", "The adsorption energy spans 1.975 eV among these 4 methods, or 206% of their mean size.", "They disagree on the sign of the adsorption energy.", "The adsorption energy in a structure with a surface bond to H opened spans 0.498 eV among these 3 methods, or 36% of their mean size."], "rates_per_second": {"about": "At 25, 100, 250 and 400 °C, for crossing one copy of that saddle from the site that its barrier counts from, by transition-state theory with no tunnelling or recrossing. Every method takes r²SCAN+rVV10's prefactors, which treat the adatom alone, on a held slab, as a quantum harmonic oscillator. The prefactors haven't been checked against measurements, and an error of 0.1 eV in a barrier changes a rate 49-fold at 25 °C and 5.6-fold at 400 °C.", "hopping, in the easiest direction": {"prefactor": "4.6e12, 4.5e12, 4.5e12, 4.5e12 (from vibrations of 5.2, 5.3 and 7.2 THz at the site, and 6.5 and 6.8 THz across the saddle)", "note": "The barrier is under 3 kT from 25 °C in HSE06. The motion is then no longer by separate hops, and the rate is only a scale.", "r²SCAN+rVV10": "2.5e8, 1.8e9, 1.7e10, 5.8e10", "rev-vdW-DF2": "1.5e8, 1.2e9, 1.3e10, 4.7e10", "PBEsol": "5.8e6, 8.8e7, 2.0e9, 1.1e10", "HSE06": "7.6e11, 1.1e12, 1.6e12, 2.0e12", "fastest_over_slowest": "1.3e5, 1.2e4, 8.3e2, 1.9e2"}}, "routes_in_r²SCAN+rVV10": {"barrier for hopping, in the easiest direction": "Routes of this height span the whole plane. On the corrected potential one of them has 4 moves, of 1.8, 0.5, 0.5 and 1.9 Å, and advances by (1.9, -3.3) Å."}, "sites_and_saddles_in_r²SCAN+rVV10": {"lowest site": {"nearest_neighbours_A": "3 H at 1.76, 1 Si at 2.38, 3 Si at 2.53", "height_over_the_clean_slab's_outermost_atom_A": -0.18, "most_displaced_atom_of_the_slab": "H, by 0.47 Å", "adatom's_Hirshfeld_moment_muB": 3.09, "cell's_moment_muB": 3.0, "highest_filled_and_lowest_empty_level_at_the_sampled_k_points_from_the_vacuum_eV": {"r²SCAN+rVV10": [-3.83, -3.47], "HSE06+D3(BJ)": [-3.75, -3.21]}, "atoms_around_the_adatom_A": "Mn 0.00 0.00 0.00; H 1.51 -0.88 0.20; H -1.51 -0.89 0.20; H 0.01 1.75 0.20; Si 0.00 0.00 -2.38; Si 0.00 2.10 -1.40; Si 1.82 -1.05 -1.40; Si -1.82 -1.05 -1.40"}, "saddle of the hop": {"energy_over_the_lowest_site_eV": 0.252, "nearest_neighbours_A": "2 H at 1.74, 2 Si at 2.38, 1 Si at 2.45", "height_over_the_clean_slab's_outermost_atom_A": -0.17, "most_displaced_atom_of_the_slab": "H, by 0.27 Å", "adatom's_Bader_charge_e": 0.64, "adatom's_Hirshfeld_moment_muB": 3.46, "cell's_moment_muB": 3.0, "adatom's_rough_share_of_the_motion_along_the_path": 0.81, "atoms_around_the_adatom_A": "Mn 0.00 0.00 0.00; H -1.71 -0.24 0.25; H 1.71 -0.22 0.25; Si -1.86 -0.35 -1.45; Si 1.86 -0.34 -1.45; Si 0.00 0.82 -2.30; H 0.00 2.74 0.10; Si 0.00 2.97 -1.40; H 0.00 -3.65 0.17; Si 1.92 -2.59 -2.10; Si -1.92 -2.59 -2.10; Si 0.00 -3.68 -1.33"}, "rearranged structure": {"energy_over_the_lowest_site_eV": -0.863, "place": "beneath the surface", "nearest_neighbours_A": "1 Si at 2.38, 2 Si at 2.41, 1 Si at 2.46, 2 Si at 2.64, 1 Si at 2.65, 3 Si at 2.79", "height_over_the_clean_slab's_outermost_atom_A": -3.04, "most_displaced_atom_of_the_slab": "Si, by 0.17 Å", "adatom's_Hirshfeld_moment_muB": 2.71, "cell's_moment_muB": 3.0, "highest_filled_and_lowest_empty_level_at_the_sampled_k_points_from_the_vacuum_eV": {"r²SCAN+rVV10": [-4.05, -3.82]}, "atoms_around_the_adatom_A": "Mn 0.00 0.00 0.00; Si -0.09 0.05 -2.37; Si -2.01 -1.07 0.77; Si -0.08 2.28 0.77; Si 2.00 -1.16 0.83; Si -0.01 -2.16 1.52; Si 1.86 1.09 1.52; Si 1.87 -1.08 -1.53; Si -2.01 1.16 1.55; Si -0.07 2.29 -1.60; Si -2.02 -1.09 -1.60; H -0.07 -2.09 3.01; H 1.78 1.11 3.01; H -1.94 1.12 3.04"}, "structure with a surface bond to H opened": {"found": "Apart from the search, by a relaxation that began with the atom inside such a bond. Here one Si–H bond has gone from 1.50 to 4.06 Å, with that H 1.65 Å from the adatom. Any other method relaxed this structure.", "nearest_neighbours_A": "1 H at 1.65, 2 H at 2.26, 1 Si at 2.55, 1 Si at 2.83", "height_over_the_clean_slab's_outermost_atom_A": 0.43, "most_displaced_atom_of_the_slab": "H, by 3.08 Å, with its neighbours 1 Mn at 1.65 Å", "adatom's_Hirshfeld_moment_muB": 4.63, "atoms_around_the_adatom_A": "Mn 0.00 0.00 0.00; H 0.40 0.24 1.58; H 0.27 2.19 -0.48; H 2.03 -0.87 -0.48; Si -1.61 -0.93 -1.75; Si 0.22 0.12 -2.81; Si 0.29 2.34 -2.00; Si 2.17 -0.93 -2.00"}}, "clean_surface": {"band_edges_on_a_Γ_centred_3x3_mesh_from_the_vacuum_eV": {"r²SCAN+rVV10": [-4.92, -3.63], "HSE06+D3(BJ)": [-5.15, -3.44]}, "the_same_at_the_k_points_of_the_adatom's_runs,_which_can_miss_the_edges": {"r²SCAN+rVV10": [-4.92, -3.63], "HSE06+D3(BJ)": [-5.15, -3.44]}}, "free_atom": {"moment_muB": {"r²SCAN+rVV10": 5.0, "rev-vdW-DF2": 5.0, "PBEsol": 5.0, "HSE06+D3(BJ)": 5.0}}, "notes_on_the_results": {"doubts": ["The search's lowest site opens no bond of the surface's caps. A separate start, with the atom inside one of the surface's bonds to H, ended with one Si–H bond open, 0.56 eV lower in r²SCAN+rVV10. So any barriers are those of a metastable adatom (though in PBEsol the search's site stays the lower), and the barrier to that reaction wasn't calculated.", "In HSE06 a saddle lies above the free atom, so the atom may leave the surface before it makes that hop.", "The search met a structure in which the atom has gone beneath the surface, or displaced or reacted with its atoms, and which is 0.86 eV lower in r²SCAN+rVV10. So any barriers are those of a metastable adatom, and the barrier to that structure, which wasn't calculated, may be lower.", "In r²SCAN+rVV10 the saddle of the hop has partly filled or nearly touching levels, so the energy and moment there may depend on the cell and the k-mesh, and no polaron was sought.", "For the lowest site, the program warned in HSE06+D3(BJ) that D3's coefficients switch near this geometry, which affects the adsorption energy.", "For the saddle of the hop, the program warned in HSE06+D3(BJ) that the gap may close between the k-points."]}, "run_times": ["r²SCAN+rVV10 relaxation of a clean slab (72 atoms): 49 s on 16 vCPUs (AMD EPYC).", "search for sites and paths on the learned potential PET-OMat-S v1.0.0 (73 atoms): 47 s on 8 vCPUs (AMD EPYC).", "r²SCAN+rVV10 single points that steer the search in the DFT code, 7 runs (73 atoms): 48 to 267 s each on 16 vCPUs (AMD EPYC, AMD EPYC 9755, Intel Xeon).", "search for sites and paths on the learned potential PET-OMat-S v1.0.0, corrected to the DFT points so far, 3 runs (73 atoms): 159 to 452 s each on 8 vCPUs (AMD EPYC).", "r²SCAN+rVV10 points that settle a minimum, and its search for lower states, in the DFT code, 2 runs (73 atoms): 423 to 526 s each on 16 vCPUs (AMD EPYC, Intel Xeon).", "r²SCAN+rVV10 points that settle a saddle, and its search for lower states, in the DFT code, 3 runs (73 atoms): 249 to 1,541 s each on 16 vCPUs (AMD EPYC 9755, Intel Xeon).", "r²SCAN+rVV10 single point of a clean slab, with the search for lower states, in the DFT code (72 atoms): 60 s on 16 vCPUs (AMD EPYC).", "r²SCAN+rVV10 states of a free atom in the DFT code (1 atoms): 39 s on 8 vCPUs (AMD EPYC).", "r²SCAN+rVV10 single point of a clean slab, for its band edges, in the DFT code (72 atoms): 6 s on one H200.", "r²SCAN+rVV10 points that settle a minimum, and its search for lower states, in the DFT code (73 atoms): 68 s on one H100.", "rev-vdW-DF2 relaxation of a clean slab, 2 runs (72 atoms): 23 to 64 s each on 16 vCPUs (AMD EPYC).", "rev-vdW-DF2 points that settle a minimum, and its search for lower states, in the DFT code (73 atoms): 27 s on one H100.", "PBEsol relaxation of a clean slab, 2 runs (72 atoms): 12 to 44 s each on 16 vCPUs (AMD EPYC).", "PBEsol points that settle a minimum, and its search for lower states, in the DFT code (73 atoms): 68 s on one H100.", "r²SCAN+rVV10 single points for the adatom's vibrations in the DFT code, 2 runs (73 atoms): 198 to 207 s each on 16 vCPUs (AMD EPYC, Intel Xeon).", "rev-vdW-DF2 single point of a clean slab, with the search for lower states, in the DFT code (72 atoms): 39 s on 16 vCPUs (AMD EPYC).", "rev-vdW-DF2 states of a free atom in the DFT code (1 atoms): 78 s on 8 vCPUs (Intel Xeon).", "rev-vdW-DF2 points that settle a minimum, and its search for lower states, in the DFT code (73 atoms): 151 s on 16 vCPUs (AMD EPYC).", "rev-vdW-DF2 points that settle a saddle, and its search for lower states, in the DFT code, 2 runs (73 atoms): 224 to 1,484 s each on 16 vCPUs (AMD EPYC, Intel Xeon).", "PBEsol single point of a clean slab, with the search for lower states, in the DFT code (72 atoms): 54 s on 16 vCPUs (AMD EPYC).", "PBEsol states of a free atom in the DFT code (1 atoms): 24 s on 8 vCPUs (Intel Xeon).", "PBEsol points that settle a minimum, and its search for lower states, in the DFT code (73 atoms): 97 s on 16 vCPUs (AMD EPYC).", "PBEsol points that settle a saddle, and its search for lower states, in the DFT code, 2 runs (73 atoms): 100 to 230 s each on 16 vCPUs (AMD EPYC, Intel Xeon).", "HSE06+D3(BJ) single point of a clean slab, with the search for lower states, in the DFT code (72 atoms): 23 s on one H100.", "HSE06+D3(BJ) states of a free atom in the DFT code (1 atoms): 58 s on 8 vCPUs (Intel Xeon).", "HSE06+D3(BJ) single point of a clean slab, for its band edges, in the DFT code (72 atoms): 10 s on one H100.", "HSE06+D3(BJ) single points, with the search for lower states, in the DFT code (73 atoms): 45 s on one H100."]}